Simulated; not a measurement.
{"formula": "C38H12F10N4", "space_group": "P-1", "property": "band gap", "method": {"name": "HSE06, without phonons or spin–orbit coupling, but for the values that name the coupling", "program": "dft", "known_error": ""}, "notes": ["HSE06's band edges were sought on its k-mesh, at points where the ground state's bands lie at or near their edges, and where its own levels pointed to a narrower gap. So a place that symmetry doesn't fix is usually taken from those bands, and is only rough.", "Coordinates of k are in the reciprocal axes of the conventional cell."], "structure": {"cell": {"a": 6.646, "b": 8.174, "c": 13.058, "alpha": 81.39, "beta": 75.68, "gamma": 84.1}, "sites": [["C", "2i", -0.0026, 0.2204, 0.1872], ["C", "2i", 0.0087, 0.655, 0.3325], ["C", "2i", 0.0119, 0.7642, 0.4921], ["C", "2i", 0.0341, 0.3105, 0.0857], ["C", "2i", 0.0661, 0.0541, 0.2029], ["C", "2i", 0.0911, 0.3147, 0.5649], ["C", "2i", 0.1381, 0.236, 0.9964], ["C", "2i", 0.1748, 0.9781, 0.1149], ["C", "2i", 0.2071, 0.0702, 0.0119], ["C", "2i", 0.2098, 0.7008, 0.285], ["C", "2i", 0.2146, 0.8077, 0.4479], ["C", "2i", 0.2746, 0.8147, 0.0975], ["C", "2i", 0.3029, 0.6814, 0.171], ["C", "2i", 0.3116, 0.7747, 0.3453], ["C", "2i", 0.3495, 0.8286, 0.9822], ["C", "2i", 0.4046, 0.525, 0.1513], ["C", "2i", 0.4246, 0.3949, 0.2342], ["C", "2i", 0.4873, 0.7421, 0.8108], ["C", "2i", 0.4906, 0.4609, 0.0526], ["H", "2i", 0.0212, 0.56, 0.9225], ["H", "2i", 0.0324, -0.011, 0.2829], ["H", "2i", 0.0863, 0.7189, 0.7451], ["H", "2i", 0.167, 0.3029, 0.9164], ["H", "2i", 0.3763, 0.4028, 0.3184], ["H", "2i", 0.4464, 0.8658, 0.7775], ["N", "2i", 0.3129, 0.9757, 0.933], ["N", "2i", 0.4464, 0.705, 0.9204], ["F", "2i", 0.0843, 0.2019, 0.4105], ["F", "2i", 0.0957, 0.4167, 0.7219], ["F", "2i", 0.2841, 0.3598, 0.5209], ["F", "2i", 0.3115, 0.8837, 0.5034], ["F", "2i", 0.504, 0.8216, 0.3036]], "relaxed_in": "r²SCAN+rVV10", "starting_structure": "a measured one from the Crystallography Open Database"}, "values": {"band_gap_eV": 1.97, "gap_type": "indirect", "valence_top_at": "zone-boundary point k = (0, 0.5, 0.5)", "conduction_bottom_at": "near k = (0.35, 0.23, 0.37)", "least_direct_gap_eV": 2.11, "least_direct_gap_at": "near k = (0.12, −0.42, 0.21)", "band_gap_with_spin_orbit_eV": 1.97}, "ground_state": {"method": "r²SCAN+rVV10", "program": "dft", "energy_above_hull_meV_per_atom": 354, "band_gap_eV": 1.52, "magnetic_order": "none"}, "notes_on_the_results": {"notes": ["Spin–orbit coupling doesn't change the gap in r²SCAN on this structure, and so is taken not to change HSE06's.", "The remaining notes are on the crystal's structure and ground state.", "Its volume ends 5% smaller than in the measured structure from which it began. The calculation leaves out thermal and zero-point expansion."]}, "run_times": {"this_property": ["HSE06 single point with band energies (64 atoms, 18 k-points, bands at 8 k-points): 99 s on 32 vCPUs (Intel Xeon).", "r²SCAN single point, 2 runs (64 atoms): 10 s (18 k-points) and 23 s (72 k-points) on 16 vCPUs (AMD EPYC).", "r²SCAN single point with band energies, 3 runs (64 atoms, 18 k-points): from 24 s (bands at 60 k-points) to 54 s (bands at 89 k-points) on 16 vCPUs (AMD EPYC), summing to 1.8 min.", "r²SCAN+SOC single point with band energies (64 atoms, 18 k-points, with a search for the band edges over many further k-points): 61 s on 16 vCPUs (AMD EPYC).", "Together these used 1.8 vCPU-hours.", "Of these, the runs added for a study of the band edges with spin–orbit coupling (methods run: r²SCAN, r²SCAN+SOC) used 53 vCPU-minutes.", "A calculation may also rest on runs that weren't added for it."]}}